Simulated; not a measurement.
{"formula": "SiP", "space_group": "R-3m", "property": "large polarons", "method": {"name": "r²SCAN+rVV10, by Fröhlich's model and Feynman's solution of it, from the band masses, the Born charges and the vibrations at Γ, with the response to a field in r²SCAN", "program": "dft", "known_error": "In our tests on six simple semiconductors and halides, the electrons' coupling lay within 20% of the value that follows from measurements in five (listed by Devreese, arXiv:cond-mat/0004497) and was half of it in CuCl (whose measured phonon we took from memory), and holes, edges of d or f bands and compounds of Pb, Bi or Po weren't tested."}, "notes": ["Masses are in electron masses, at the polar phonons' energy from each band edge, and α is the Fröhlich coupling. The model leaves out short-range forces, which can trap a carrier whatever its α.", "Here k is in the reciprocal vectors of the cell that is given."], "caution": "Some of these results are doubtful; see the notes after them.", "structure": {"cell": {"a": 3.527, "c": 22.805}, "sites": [["Si", "6c", 0, 0, 0.0512], ["P", "6c", 0, 0, 0.2388]], "relaxed_in": "r²SCAN+rVV10", "starting_structure": "a calculated one from the Alexandria database"}, "values": {"electron_frohlich_coupling": 0.076, "electron_polaron_binding_meV": 4.7, "electron_polaron_mass_m_e": 0.39, "hole_frohlich_coupling": 0.091, "hole_polaron_binding_meV": 5.7, "hole_polaron_mass_m_e": 0.44, "mean_longitudinal_polar_phonon_meV": 62}, "ground_state": {"method": "r²SCAN+rVV10", "program": "dft", "energy_above_hull_meV_per_atom": 0, "magnetic_order": "none"}, "notes_on_the_results": {"notes": ["ε∞ is 8.92 and ε₀ is 9.58, and 1/ε∞ − 1/ε₀, as a mean over directions, is 0.00736. The longitudinal polar modes that screen most lie at about 62 meV.", "Electrons, at a point near k = (0, 0.47, 0.85): the conductivity mass is 0.39, and α uses ⟨√m⟩² = 0.47. Summed over the polar modes, α is 0.08, and with a mean phonon of 62 meV the length √(ħ/2mω) is 11.4 Å. The polaron is bound by 4.7 meV, and its mass is 0.39. With the band's anisotropy, the coupling is taken to add to the polaron's mass as α = 0.09 would in a round band. By direction and band, the masses run from about 0.25 to 2.4 or more, so one mass stands for them only roughly.", "Holes, at the zone-boundary point k = (0, 0, 1.5): the conductivity mass is 0.43, and α uses ⟨√m⟩² = 0.61. Summed over the polar modes, α is 0.09, and with a mean phonon of 62 meV the length √(ħ/2mω) is 10.0 Å. The polaron is bound by 5.7 meV, and its mass is 0.44. With the band's anisotropy, the coupling is taken to add to the polaron's mass as α = 0.13 would in a round band. By direction and band, the masses run from about 0.16 to 1.6 or more, so one mass stands for them only roughly.", "With so narrow a calculated gap, ε∞ and a light band's mass can be far off, and the polarons' values with them.", "The remaining notes are on the crystal's structure and ground state.", "At its size, the gap in r²SCAN+rVV10 is typically 20 to 40% too narrow, by our tests, and can be under half the real one."]}, "run_times": {"this_property": ["r²SCAN+rVV10 finite-difference Γ-point phonons with their ground state (4 atoms, 242 k-points): 11 s on 16 vCPUs (Intel Xeon).", "r²SCAN DFPT permittivity and Born charges with their ground state (4 atoms, 242 k-points, 512-point k-mesh for the density and further k-points of its own for the field's response): 40 s on 4 vCPUs (Intel Xeon).", "r²SCAN+rVV10 single point with band energies, 3 runs (4 atoms, 338 k-points): from 8 s (bands at 56 k-points) to 12 s (bands at 197 k-points) on 4 vCPUs (Intel Xeon), summing to 29 s.", "Together these used 7.5 vCPU-minutes."]}}